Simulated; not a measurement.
{"formula": "LaOSe", "space_group": "Cmce", "property": "Seebeck coefficient against doping and temperature", "of": {"carriers": "holes"}, "method": {"name": "Boltzmann equation at a constant relaxation time, on HSE06's bands with spin–orbit coupling, as our own script fitted them to its levels and r²SCAN's", "program": "The DFT code and BoltzTraP2 26.3.1", "known_error": "In our tests on 16 doped crystals with gaps under 1 eV in r²SCAN, it missed 66 measured coefficients by 20 μV/K in the median, and nine in ten by under 70."}, "notes": ["BoltzTraP2 interpolated the bands from 715 k-points that symmetry leaves distinct, and misses further points near the edges by about 1 meV.", "Each mass is that of one parabolic band with as many holes and the same conductivity or Seebeck coefficient.", "While one sign of carrier conducts, the coefficient depends on how the relaxation time changes with energy, and not on its length. The second set of values has scattering in proportion to the density of states, which in doped crystals missed measurements by more, nearly always falling short, and sometimes had the wrong sign.", "The highest power factor is sought among the dopings of 10¹⁷ to 10²¹ per cm³ that give the coefficient the carriers' own sign, and leave the Fermi level within 0.5 eV of the gap.", "Doping only moves the Fermi level in the static crystal's bands, which is crude at 10²¹ per cm³. Phonon drag and polarons are left out, and whether the crystal can be so doped or so heated isn't calculated."], "caution": "Some of these results are doubtful; see the notes after them.", "values": {"net_doping_per_cm3": [1e+18, 1e+19, 1e+20, 1e+21], "seebeck_coefficient_microvolt_per_K": {"300 K": [510, 313, 124, 15], "600 K": [576, 378, 182, 31], "900 K": [606, 414, 216, 46]}, "seebeck_coefficient_with_scattering_by_density_of_states_microvolt_per_K": {"300 K": [481, 287, 117, 11], "600 K": [563, 366, 174, 23], "900 K": [601, 404, 208, 35]}, "seebeck_coefficient_by_axis_microvolt_per_K": {"a": {"300 K": [450, 252, 74, 17], "600 K": [522, 325, 137, 35], "900 K": [562, 371, 180, 52]}, "b": {"300 K": [512, 314, 125, 15], "600 K": [576, 378, 182, 31], "900 K": [606, 414, 216, 46]}, "c": {"300 K": [510, 313, 124, 15], "600 K": [576, 378, 182, 30], "900 K": [606, 414, 216, 46]}}, "conductivity_over_relaxation_time_1e18_per_ohm_m_s": {"300 K": [0.052, 0.52, 5.2, 45], "600 K": [0.051, 0.51, 5.1, 44], "900 K": [0.051, 0.5, 5.0, 44]}, "conductivity_over_relaxation_time_by_axis_1e18_per_ohm_m_s": {"a": {"300 K": [0.0012, 0.011, 0.071, 0.33], "600 K": [0.00074, 0.0072, 0.058, 0.33], "900 K": [0.00058, 0.0057, 0.05, 0.33]}, "b": {"300 K": [0.078, 0.78, 7.8, 67], "600 K": [0.077, 0.77, 7.7, 67], "900 K": [0.076, 0.76, 7.5, 66]}, "c": {"300 K": [0.078, 0.78, 7.7, 67], "600 K": [0.076, 0.76, 7.6, 66], "900 K": [0.075, 0.75, 7.4, 65]}}, "undoped_seebeck_coefficient_microvolt_per_K": {"900 K": -127}, "undoped_seebeck_coefficient_with_scattering_by_density_of_states_microvolt_per_K": {"900 K": 587}, "undoped_seebeck_coefficient_by_axis_microvolt_per_K": {"a": {"900 K": -133}, "b": {"900 K": -116}, "c": {"900 K": -138}}, "undoped_conductivity_over_relaxation_time_1e18_per_ohm_m_s": {"900 K": 0.0057}, "undoped_conductivity_over_relaxation_time_by_axis_1e18_per_ohm_m_s": {"a": {"900 K": 6.7e-05}, "b": {"900 K": 0.0085}, "c": {"900 K": 0.0086}}, "undoped_carriers_of_each_sign_per_cm3": {"900 K": 5.4e+16}, "fermi_level_below_the_valence_band_top_eV": {"300 K": [-0.09, -0.03, 0.06, 0.44], "600 K": [-0.23, -0.11, 0.03, 0.44], "900 K": [-0.38, -0.2, 0.0, 0.44]}, "conductivity_mass_in_electron_masses": {"300 K": [0.54, 0.54, 0.54, 0.63], "600 K": [0.55, 0.55, 0.55, 0.64], "900 K": [0.56, 0.56, 0.56, 0.65]}, "seebeck_mass_in_electron_masses": {"300 K": [1.1, 1.1, 1.0, 0.51], "600 K": [0.95, 0.94, 0.88, 0.51], "900 K": [0.83, 0.83, 0.79, 0.51]}, "highest_power_factor_over_relaxation_time_1e10_W_per_m_K2_s": {"300 K": 8.4, "600 K": 17, "900 K": 25}, "doping_at_that_power_factor_per_cm3": {"300 K": 6e+19, "600 K": 1e+20, "900 K": 2e+20}, "seebeck_coefficient_at_that_power_factor_microvolt_per_K": {"300 K": 160, "600 K": 169, "900 K": 171}, "gap_of_these_bands_eV": 1.38}, "structure": {"cell": {"a": 13.621, "b": 6.086, "c": 6.082}, "sites": [["La", "8d", 0.1666, 0, 0], ["O", "8e", 0.25, 0.2432, 0.25], ["Se", "8f", 0, 0.1385, 0.6392]], "relaxed_in": "r²SCAN", "starting_structure": "a calculated one, made by putting other elements into a structure from the Materials Project or the Crystallography Open Database and relaxing it with the learned potential PET-OMat"}, "ground_state": {"method": "r²SCAN", "program": "dft", "energy_above_hull_meV_per_atom": 29, "magnetic_order": "none"}, "notes_on_the_results": {"notes": ["The bands are r²SCAN's, corrected by a fit to HSE06's own levels at 38 k-points. Near the edges the fit misses a point that is left out of it by about 2 meV, on average.", "The bands have a gap of 1.38 eV, against a gap of 0.92 eV in r²SCAN with spin–orbit coupling. HSE06 places f bands only roughly, so these results would be unreliable if the narrow f bands of La lay near a band edge, which this calculation doesn't tell.", "Within 0.3 eV of their top, the valence bands have maxima at the zone-boundary point k = (1, 0, 0) (one valley). Here k is in the reciprocal axes of the conventional cell. Valleys with a barrier of under 15 meV between them count as one.", "The undoped values hang on the gap, and the coefficient above all on the assumption that electrons and holes have the same relaxation time. At 900 K the two sets disagree even in its sign, so the bands alone don't settle it. At 900 K they hold only for a perfect crystal, since a real one's defects can outnumber so few carriers. At 300 and 600 K the gap is too wide for the sums to give them.", "The values without an axis are for grains of all orientations side by side. It can conduct under 5% as well along a as it does at best, so the coefficient there is of little use, and a few carriers of the other sign can set it.", "The remaining notes are on the crystal's structure and ground state.", "At its size, the gap in r²SCAN is typically 20 to 40% too narrow, by our tests, and can be under half the real one."]}, "run_times": {"this_property": ["r²SCAN+SOC single point with band energies, 12 runs (12 atoms, 96 k-points): from 18 s (bands at 12 k-points) to 51 s (bands at 104 k-points) on 16 vCPUs, summing to 6.9 min.", "Gaussian-process model of a hybrid's correction to the bands, 3 runs: 1 to 2 s each on 4 vCPUs (Intel Xeon), summing to 5 s.", "HSE06+SOC single point with band energies, 3 runs (12 atoms, 3×3×3 k-mesh, light settings): from 80 s (bands at 9 k-points) to 1.9 min (bands at 12 k-points) on 16 vCPUs (AMD EPYC), summing to 4.8 min.", "BoltzTraP2, band interpolation and Boltzmann transport (12 atoms, 3 bands, 715 irreducible k-points): 13 s on 4 vCPUs (Intel Xeon).", "BoltzTraP2, band interpolation and search for valleys (12 atoms, 3 bands, 715 irreducible k-points): 12 s on 4 vCPUs (Intel Xeon).", "Together these used 3.1 vCPU-hours."]}}